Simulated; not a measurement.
{"formula": "KBaNbS4", "space_group": "Pnma", "property": "relaxed structure and formation energy", "method": {"name": "r²SCAN+rVV10", "program": "dft", "known_error": "On compounds with a large volume per atom in our tests, it missed measured formation enthalpies by 0.06 eV per atom and volumes by 1.7% on average. Its competing phases and elements may have used any of our builds. Put on one zero, their energies agreed within 0.13 meV per atom in nine of ten, but about one magnetic run in fifty ended in another state."}, "notes": ["A learned potential took the relaxation's first steps, and DFT finished it. No distortion of lower symmetry was looked for, except any that an order of spins or orbitals brings, so the crystal may be unstable against one.", "The hull is built from a list of measured and predicted phases of these elements, in the same method. Most of those were relaxed by a learned potential and then loosely by DFT, which in a few left the potential's cell as it was.", "In our tests the cohesive energies of 22 transition metals missed by 0.4 eV per atom on average, and a compound carries its elements' errors in proportion.", "A label such as S1 counts that element's sites, in the structure's order.", "The formation energy is relative to bcc K, bcc Ba, bcc Nb and orthorhombic S₈.", "Our list of phases has no other structure of this formula, so none was compared.", "The gap in r²SCAN+rVV10 is typically 20 to 30% too narrow, by our tests."], "structure": {"cell": {"a": 9.184, "b": 6.949, "c": 12.521}, "sites": [["K", "4c", 0.136, 0.25, 0.0823], ["Ba", "4c", 0.4749, 0.25, 0.8253], ["Nb", "4c", 0.2326, 0.25, 0.4239], ["S", "4c", 0.305, 0.25, 0.5976], ["S", "4c", 0.4849, 0.25, 0.0875], ["S", "8d", 0.1732, 0.0109, 0.8426]], "relaxed_in": "r²SCAN+rVV10", "before_relaxation": {"source": "a calculated one from the Materials Project", "space_group": "Pnma", "cell": {"a": 9.334, "b": 7.075, "c": 12.769}, "sites": [["K", "4c", 0.1356, 0.25, 0.0747], ["Ba", "4c", 0.4795, 0.25, 0.824], ["Nb", "4c", 0.2293, 0.25, 0.4235], ["S", "4c", 0.3058, 0.25, 0.5942], ["S", "4c", 0.4842, 0.25, 0.0827], ["S", "8d", 0.181, 0.0098, 0.8414]]}}, "values": {"formation_energy_eV_per_atom": -1.684, "energy_above_hull_meV_per_atom": 0, "cohesive_energy_eV_per_atom": 4.86, "band_gap_eV": 2.38, "gap_is_direct": true, "least_direct_gap_eV": 2.38, "density_g_per_cm3": 3.3, "volume_Å3_per_atom": 28.54, "magnetic_order": "none", "dimensions_of_bonding": 3, "is_polar": false, "nearest_neighbours_Å": {"Nb–S": 2.25, "Ba–S": 3.18, "K–S": 3.2}, "neighbours": {"K": "8 S at 3.20 to 3.78 Å and 1 Nb at 3.71 Å [2 more S at 4.12 Å]", "Ba": "9 S at 3.18 to 3.66 Å", "Nb": "4 S (2 at 2.25, 1 at 2.27 and 1 at 2.28 Å) [NbS₄ tetrahedron]", "S1": "1 Nb at 2.27 Å, 2 Ba at 3.18 and 3.25 Å and 3 K (2 at 3.52 and 1 at 3.78 Å)", "S2": "1 Nb at 2.28 Å, 1 K at 3.20 Å and 3 Ba (1 at 3.28 and 2 at 3.66 Å)", "S3": "1 Nb at 2.25 Å, 2 Ba at 3.24 Å and 2 K at 3.45 and 3.50 Å"}, "shortest_distances_of_other_pairs_Å": {"Ba–Nb": 3.93}, "lowest_mixture_of_other_formulas": [{"formula": "K3NbS4", "space_group": "Pnma", "share_of_atoms": 0.381, "formation_energy_eV_per_atom": -1.453, "structure_is_from": "the Materials Project"}, {"formula": "Ba8Nb7S24", "space_group": "P2_1/c", "share_of_atoms": 0.371, "formation_energy_eV_per_atom": -1.746, "structure_is_from": "the Materials Project"}, {"formula": "Ba3Nb2S9", "space_group": "P2_1/c", "share_of_atoms": 0.2, "formation_energy_eV_per_atom": -1.677, "structure_is_by_analogy": true}, {"formula": "BaS", "space_group": "Fm-3m", "share_of_atoms": 0.048, "formation_energy_eV_per_atom": -2.448, "structure_is_from": "the Materials Project"}], "energy_above_that_mixture_meV_per_atom": -30}, "notes_on_the_results": {"notes": ["Through its 9 S, Ba shares faces with 2 Ba, edges with 2 Ba and 3 Nb, and corners with 2 Ba and 3 Nb. Through its 4 S, Nb shares edges with 3 Ba, and corners with 3 Ba. That count leaves out K.", "The relaxed crystal is itself among the listed phases, one from the Materials Project, and the Materials Project or the COD lists a sample in its space group.", "No moments survive from a start with parallel spins.", "The band gap is direct, at Γ."]}, "run_times": {"relaxation_and_ground_state": ["r²SCAN+rVV10 single point, 2 runs (28 atoms): 13 s (12 k-points, spin-polarised) and 15 s (48 k-points) on 16 vCPUs (AMD EPYC).", "r²SCAN+rVV10 relaxation (28 atoms, 12 k-points, 5 steps): 14 s on 16 vCPUs (AMD EPYC).", "r²SCAN+rVV10 single point with band energies, 2 runs (28 atoms, 12 k-points): 9 s (bands at 4 k-points) and 17 s (bands at 44 k-points) on 16 vCPUs (AMD EPYC).", "Together these used 18 vCPU-minutes."]}}